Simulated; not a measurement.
{"what": "the F 1s, Al 2p, In 3d and O 1s XPS lines at a defect", "defect": "a vacancy of O", "passivant": "2 F", "place": "0.4 Å into the amorphous Al₂O₃ from interface 2, amorphous InGaZn₄O₇ over amorphous Al₂O₃", "stack": "amorphous Al₂O₃ on amorphous InGaZn₄O₇", "model": "The clean cell has 273 atoms and is 11.0 × 11.0 Å in the plane. It repeats 14 Å of amorphous InGaZn₄O₇ and 11 Å of amorphous Al₂O₃, with no vacuum. The periodic stack has 14 Å of amorphous InGaZn₄O₇ and 11 Å of amorphous Al₂O₃, with two abrupt interfaces and no hydrogen. Both glasses were melted and quenched together, with walls to keep their cations from mixing, on the learned potential NEP89, and then annealed on the learned potential PET-MAD, while a restraint kept the layers from polarising along the normal. This one was chosen from 10 that r²SCAN relaxed, by their energies, gaps, built-in fields and odd coordinations. r²SCAN aged it by keeping whichever of 490 local disturbances lowered it, and relaxed its atoms and its period at a fixed area. The disorder of so small a cell leaves a built-in field of about 0.6 V/nm in the amorphous Al₂O₃, in r²SCAN. It is one model of many possible local structures.", "method": "XPS binding energies by ΔSCF in VASP 6.6.1, with plane waves to 420 eV and PAW potentials, in the screened hybrid HSE06, the meta-GGA r²SCAN and the GGA PBEsol, each self-consistent. A binding energy is the total energy with one core electron taken from one atom, less the ground state's, with the atoms held. The valence electrons relax about the hole. The hole is spherical and has no spin, and the other core electrons are frozen, so there are no multiplets, spin–orbit splittings, satellites or widths. The structures were relaxed beforehand in our DFT code's HSE06. The runs have the one k-point (¼, ¼, ¼). The electron leaves the cell, and the hole's periodic images are removed by this study's own solution of Komsa and Pasquarello's model, with the layers' calculated optical permittivities. That leaves a lone hole at its nearest interface, with the thick layer on each side going on for ever, and with any layer of under 8.5 Å between them as it is. No layer has free carriers. The defect has the lowest form that a search found near its site, from starts that were built by rule or proposed by learned potentials. It's named as it was built, and its bonds show what it became. Only a few of the added and near atoms have a hole. Most near ones were picked for a bond to an added atom or for the largest change of their potential in our DFT code, so they aren't typical. Each charge has the spin that a search for lower electronic states found in our DFT code, and keeps it with the hole. Of the charges that stayed at the defect, those given are up to three that HSE06 has lowest as the Fermi level crosses the upper half of the gap of amorphous InGaZn₄O₇, with the one at its top, and the neutral one of a bare O vacancy. None under −4 was tried, and those over +4 only for some impurities and added protons. The defect's own images are removed by that model too, with static permittivities, and its cell is lined up with the clean stack at the far atoms. The PAW files are Al_GW, F, Ga_d, In_d, O and Zn. VASP's warning from BRMIX comes once, as a charged cell's run starts from neutral atoms' densities, and is harmless there. Where mixing didn't settle, a run went on by direct minimisation, and any error from FEXCP is that first try's.", "known_errors": "Against measurements, this study's HSE06 values (r²SCAN's at metals) were off on average by 0.32 eV (28.4%) in 55 shifts of atoms at interfaces or defects (with the right sign in 50 of the 51 of 0.3 eV or more), 0.33 eV (12.1%) in 16 shifts between layers (with the right sign in 16 of the 16 of 0.3 eV or more) and 0.42 eV (42% of a typical shift of 1 eV) in 38 lines counted from another element's or from a metal's Fermi level. Our marks are 25% with nine right signs in ten for each of the first two groups, and 0.5 eV for the third. By those, the first misses. Without GeO₂'s values, whose miss led us to change Ge's PAW file, the first group was 0.29 eV (26.6%) off, and the first misses. 49 more measured values have no calculated one. A measured peak's assignment to a bonding is itself often inferred, and some were measured on another shell, as Ga's and Ge's 3d. Of the shifts in the first two groups, In's 2 were 0.20 eV (41%) off, too small; O's 12 were 0.50 eV (32.1%) off. As a test of the frozen core, HSE06's shifts between gas molecules were set against all-electron ΔSCF in PySCF: F 1s was, on average over 9 shifts, 0.05 eV (3%) off, mostly too large; Al 2p was, on average over 2 shifts, 0.15 eV (12%) off; In 3d was, in one shift, within 0.01 eV (1%); O 1s was, on average over 15 shifts, 0.02 eV (1%) off. In r²SCAN, a cell of twice the area moved six shifts in three clean stacks by up to 0.04 eV (4% of a shift of 1 eV), and a 4 × 4 mesh of k-points by up to 0.01. A shift between two layers includes this model's interface dipole. Its error can only be judged from the band offsets, which have the functional's own error too. Over this study's defects the size checks average 0.02, 0.03 and 0.07 eV at charges 0, ±1 and ±2 (about 9, 3 and 6% of the initial-state changes), though far-reaching forms have none. At ±3 and ±4, where few have one, the correction for the defect's images averages 0.4 eV (25%). No higher charge has one, so those are the least sure. ", "conventions": "A shift is positive where the binding energy is higher, and counts from a layer's mean line in the clean stack: Al 2p and O 1s from that of the amorphous Al₂O₃ and In 3d and O 1s from that of the amorphous InGaZn₄O₇. A mean line is that of the layer's regular inner atoms, with their mean initial state and the mean screening of up to three of them. A shift's initial-state part is that of the core's Kohn–Sham level in the ground state, and its final-state part is the rest, which comes from how the hole is screened. Where both layers have an element, each atom's shift counts from the layer in which it lies. No shift between the two layers is given, since this model's interface dipole is probably far from a real stack's. Each binding energy is calculated as a difference from the same line in a gas, and put on an absolute scale by the measured F 1s at 694.23 eV in HF (as given in Huang, J. Chem. Theory Comput., 20, 7990, 2024), Al 2p at 79.33 eV in Al(C₅H₇O₂)₃ (as given in Schaaf, Lawrence Berkeley Laboratory preprint LBL-4176, 1975, on an old scale that is probably about 0.2 eV low) and O 1s at 539.9 eV in H₂O (as given in Huang, J. Chem. Theory Comput., 20, 7990, 2024). A shift uses no measured value. The valence edge of amorphous InGaZn₄O₇ is its bulk's, at the layer's middle in the clean stack, in each functional's own bands, and a crystal's includes spin–orbit coupling. Its distance from this cell's last filled level is our DFT code's, with r²SCAN's for PBEsol. A measurement from the Fermi level is higher by that level's height over the edge. An IAO charge is an atom's charge in our DFT code's intrinsic atomic orbitals, in HSE06, without the hole. Atoms keep their numbers in the clean stack. A depth counts from the plane that divides two layers, which an interface's own atoms can lie on either side of. Interface 1 is amorphous InGaZn₄O₇ under amorphous Al₂O₃. Interface 2 is amorphous InGaZn₄O₇ over amorphous Al₂O₃. Added atoms follow the last. A change is an atom's binding energy with the defect, less its own in the clean stack. Places in Å count from the defect's centre, with z across the layers.", "mean_lines_of_the_clean_stack": [{"line": "In 3d", "layer": "amorphous InGaZn₄O₇", "inner_atoms": 8, "of_which_a_hole_counts_in_the_mean": 3, "shift_eV": "the zero", "In 3d binding energy from the valence edge of amorphous InGaZn₄O₇, less that of gaseous InCl₃ from the vacuum, eV": {"HSE06": -10.81, "r²SCAN": -10.08, "PBEsol": -9.91}, "standard_deviation_of_their_initial_state_shifts_in_PBEsol_eV": 0.33, "slope_of_the_layer's_initial_state_shifts_along_z_in_PBEsol_eV_per_nm": -0.35, "part of the line that is screening by the other layers, in the continuum model, eV": 0.03}, {"line": "O 1s", "layer": "amorphous InGaZn₄O₇", "inner_atoms": 42, "of_which_a_hole_counts_in_the_mean": 3, "shift_eV": "the zero", "O 1s binding energy from the valence edge of amorphous InGaZn₄O₇, eV": {"HSE06": 527.95, "r²SCAN": 528.76, "PBEsol": 529.07}, "standard_deviation_of_their_initial_state_shifts_in_PBEsol_eV": 0.35, "slope_of_the_layer's_initial_state_shifts_along_z_in_PBEsol_eV_per_nm": -0.35, "part of the line that is screening by the other layers, in the continuum model, eV": 0.03}, {"line": "Al 2p", "layer": "amorphous Al₂O₃", "inner_atoms": 26, "of_which_a_hole_counts_in_the_mean": 3, "shift_eV": "the zero", "Al 2p binding energy on a scale that puts the mean O 1s line of the amorphous Al₂O₃ at 531 eV, eV": {"HSE06": 74.61, "r²SCAN": 74.56, "PBEsol": 74.47}, "standard_deviation_of_their_initial_state_shifts_in_PBEsol_eV": 0.28, "slope_of_the_layer's_initial_state_shifts_along_z_in_PBEsol_eV_per_nm": 0.39, "part of the line that is screening by the other layers, in the continuum model, eV": -0.05}, {"line": "O 1s", "layer": "amorphous Al₂O₃", "inner_atoms": 34, "of_which_a_hole_counts_in_the_mean": 3, "shift_eV": "the zero", "standard_deviation_of_their_initial_state_shifts_in_PBEsol_eV": 0.35, "slope_of_the_layer's_initial_state_shifts_along_z_in_PBEsol_eV_per_nm": 0.39, "part of the line that is screening by the other layers, in the continuum model, eV": -0.05}], "the_same_atoms_in_the_clean_stack": [{"atom": "Al189", "place": "0.3 Å into the amorphous InGaZn₄O₇ from interface 2", "bonds_angstrom": {"O117": 1.754, "O205": 1.759, "O109": 1.778, "O67": 1.795}, "iao_charge": 1.22, "Al 2p shift, eV": {"PBEsol": -0.2}, "parts_of_PBEsol's_shift_eV": {"initial_state": 0.05, "final_state": -0.25}}, {"atom": "In20", "place": "0.7 Å into the amorphous InGaZn₄O₇ from interface 2", "bonds_angstrom": {"O109": 2.134, "O226": 2.215, "O240": 2.227, "O135": 2.227, "O139": 2.303, "O120": 2.324}, "iao_charge": 1.25, "In 3d shift, eV": {"HSE06": 0.41, "r²SCAN": 0.43, "PBEsol": 0.36}, "parts_of_PBEsol's_shift_eV": {"initial_state": 0.27, "final_state": 0.09}}, {"atom": "O113", "place": "0.2 Å into the amorphous InGaZn₄O₇ from interface 2", "bonds_angstrom": {"Al152": 1.796, "Zn58": 2.017, "In19": 2.216}, "bond_angles_degrees": [100, 103, 157], "iao_charge": -0.99, "O 1s shift, eV": {"HSE06": 0.18, "r²SCAN": 0.19, "PBEsol": 0.11}, "parts_of_PBEsol's_shift_eV": {"initial_state": -0.2, "final_state": 0.31}}], "with_the_defect": [{"charge": "0", "net_spin_moment_mu_B": 0, "Fermi levels at which our DFT code's HSE06 has it lowest of the charges that stayed at the defect, in eV over the valence edge of amorphous InGaZn₄O₇ where that layer comes nearest, in a gap of 2.47 eV": [0.0, 2.47], "place": "0.9 Å into the amorphous Al₂O₃ from interface 2", "new_bonds_angstrom": {"In20–O113": 2.49, "Al156–F275": 1.96, "Al169–F274": 1.96, "Al169–F275": 1.75, "Al189–F274": 1.84}, "atoms_with_a_hole": [{"atom": "F275", "which": "added", "place": "1.8 Å into the amorphous Al₂O₃ from interface 2", "bonds_angstrom": {"Al169": 1.745, "Al156": 1.959}, "bond_angles_degrees": [100], "iao_charge": -0.52, "F 1s binding energy on a scale that puts the mean O 1s line of the amorphous Al₂O₃ at 531 eV, eV": {"HSE06": 685.89, "r²SCAN": 685.92, "PBEsol": 685.77}}, {"atom": "Al189", "which": "bonded to the added F", "place": "0.4 Å into the amorphous InGaZn₄O₇ from interface 2", "bonds_angstrom": {"O205": 1.722, "O117": 1.728, "O67": 1.77, "F274": 1.836}, "iao_charge": 1.27, "parts_of_PBEsol's_shift_eV": {"initial_state": 0.71, "final_state": -0.18}, "change_eV": {"HSE06": 0.82, "r²SCAN": 0.78, "PBEsol": 0.73}, "parts_of_PBEsol's_change_eV": {"initial_state": 0.66, "final_state": 0.07}}, {"atom": "In20", "which": "3.1 Å from the defect's centre", "place": "0.7 Å into the amorphous InGaZn₄O₇ from interface 2", "bonds_angstrom": {"O226": 2.154, "O135": 2.165, "O139": 2.181, "O240": 2.314, "O120": 2.35, "O113": 2.489}, "iao_charge": 1.25, "In 3d shift, eV": {"HSE06": 0.65, "r²SCAN": 0.65, "PBEsol": 0.55}, "parts_of_PBEsol's_shift_eV": {"initial_state": 0.48, "final_state": 0.07}, "change_eV": {"HSE06": 0.24, "PBEsol": 0.19}, "parts_of_PBEsol's_change_eV": {"final_state": -0.03}}, {"atom": "O113", "which": "3.9 Å from the defect's centre", "place": "0.2 Å into the amorphous InGaZn₄O₇ from interface 2", "bonds_angstrom": {"Al152": 1.84, "Zn58": 2.045, "In19": 2.231, "In20": 2.489}, "iao_charge": -0.96, "O 1s shift, eV": {"HSE06": 0.38, "r²SCAN": 0.38, "PBEsol": 0.3}, "parts_of_PBEsol's_shift_eV": {"initial_state": 0.09, "final_state": 0.21}, "change_eV": {"HSE06": 0.2, "r²SCAN": 0.19, "PBEsol": 0.19}, "parts_of_PBEsol's_change_eV": {"initial_state": 0.29, "final_state": -0.1}}], "near_atoms_angstrom": {"F274": [-0.14, 0.46], "Al169": [-0.25, -1.45], "F275": [0.37, -1.32, -0.93], "Al189": [1.51, 0.52, 1.27], "O129": [-1.88, -0.72, -1.22], "O198": [1.55, 0.79, -1.69], "O205": [2.31, -0.84, 0.6], "Al156": [-1.25, -2.41, -1.12], "O117": [2.01, 2.1, 0.77], "O82": [-1.27, -2.67, 0.62], "In20": [-2.04, 1.72, 1.6], "O120": [-1.51, -0.18, 2.88], "O135": [-2.79, 1.82, -0.43], "O67": [1.52, 0.44, 3.03], "Al170": [3.41, -0.8, -0.87], "Zn29": [2.24, -2.73, 1.04], "O240": [-0.81, 3.59, 1.04], "O204": [-0.1, -3.14, -2.29], "O113": [-3.75, -0.02, 1.11], "O266": [1.22, -1.07, -3.67], "O264": [2.78, -2.46, -1.69], "Al172": [1.44, -2.7, -2.98]}, "PBEsol's initial-state changes of the near atoms' lines, with no hole, eV": {"Al169 2p": 0.2, "Al189 2p": 0.66, "O129 1s": -0.59, "O198 1s": -0.25, "O205 1s": 0.03, "Al156 2p": -0.09, "O117 1s": 0.2, "O82 1s": -0.19, "O120 1s": -0.01, "O135 1s": 0.05, "O67 1s": 0.21, "Al170 2p": 0.08, "Zn29 2p": 0.0, "O240 1s": -0.01, "O266 1s": 0.05, "O264 1s": 0.0, "Al172 2p": -0.03}}], "agreement_of_the_functionals_on_the_changes": {"margin": 0.1, "all methods": {"on_each_atom's_sign": {"agree": 3, "disagree": 0}, "on_each_pair's_order": {"agree": 2, "disagree": 0, "too_close_to_tell": 1}}, "r²SCAN against HSE06": {"on_each_atom's_sign": {"agree": 3, "disagree": 0}, "on_each_pair's_order": {"agree": 2, "disagree": 0, "too_close_to_tell": 1}, "mean_difference": -0.0233, "mean_absolute_difference_as_percent_of_the_mean_size": 5.6, "mean_absolute_difference_in_changes_between_atoms_as_percent_of_their_mean_size": 4.8}, "PBEsol against HSE06": {"on_each_atom's_sign": {"agree": 3, "disagree": 0}, "on_each_pair's_order": {"agree": 2, "disagree": 0, "too_close_to_tell": 1}, "mean_difference": -0.05, "mean_absolute_difference_as_percent_of_the_mean_size": 11.9, "mean_absolute_difference_in_changes_between_atoms_as_percent_of_their_mean_size": 12.9}}, "median minutes for one hole on 32 CPUs, with each functional starting from the last one's orbitals": {"PBEsol": 6.5, "r²SCAN": 5.1, "HSE06": 48.2}, "run_times": ["single points of the ground state in VASP, in PBEsol, then r²SCAN, then HSE06, 2 runs (273 to 274 atoms): 5,074 to 5,150 s each on 32 vCPUs (AMD EPYC).", "single points with a core hole in VASP, in PBEsol, then r²SCAN, then HSE06, 19 runs (273 to 274 atoms): 2,736 to 10,407 s each on 32 vCPUs (AMD EPYC, Intel Xeon)."]}